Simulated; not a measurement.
{"formula": "ScAlB4", "space_group": "Cmmm", "property": "orbital make-up of the electronic states", "method": {"name": "r²SCAN, with Löwdin's projections of the states", "program": "our DFT code", "known_error": "In our tests on 61 crystals, our DFT code and VASP agreed within 0.05 eV on a centre and 1 point on a share nine times in ten, but another choice of orbitals often changes a share by 10 to 60% of itself, and typically moves a centre by 0.1 eV, or by 0.3 for an early metal's d and 0.7 for a metal's p."}, "notes": ["Our DFT code projects the states on free atoms' orbitals, made orthogonal by Löwdin's method, and our own script averages over energy, so counts and shares are approximate.", "A shell's centre is the mean energy of the middle 80% of its filled states, over all its element's atoms, and its marks are the means around their 10% and 90% points. Its count includes its share of the bonds, so a formally empty shell has one too.", "Energies are from the Fermi level, and states are counted down to −17 eV. A shell may have gaps between its marks, so its centre is a mean and needn't be a level. Weight in a distant band can pull a mark far out, and the centre too.", "Densities of states are of both spins, and are converged to about 5%, except beside narrow peaks and in dips. Those at the Fermi level are averaged over about 0.1 eV, so beside a steep edge they take in its tail.", "The rest of the states lies in shells that aren't named, such as most elements' outer s, or in no orbital, as between the atoms. Most metals' empty p shells aren't projected on, so their neighbours' counts and shares take in part of that weight.", "The d shell of Sc is wide enough to take in part of the neighbours' states, so its weight in the filled states and at the Fermi level can be too high."], "values": {"filled_shells": {"Sc 3d": {"electrons_per_atom": 1.8, "centre_eV": -3.53, "lower_mark_eV": -8.8, "upper_mark_eV": -0.5}, "Al 3p": {"electrons_per_atom": 1.6, "centre_eV": -7.41, "lower_mark_eV": -13.4, "upper_mark_eV": -2.6}, "B 2p": {"electrons_per_atom": 2.7, "centre_eV": -5.14, "lower_mark_eV": -10.3, "upper_mark_eV": -1.9}}, "states_at_the_fermi_level_per_eV_per_atom": 0.14, "mean_states_per_eV_per_atom_in_ranges_from_the_fermi_level": {"−1.5 to 0 eV": 0.14, "−0.3 to 0 eV": 0.15, "0 to 0.3 eV": 0.11, "0 to 1.5 eV": 0.2}, "shares_at_the_fermi_level_percent": {"Sc 3d": 45, "B 2p": 39, "Al 3p": 5, "the rest": 11}, "states_at_the_fermi_level_per_eV_per_atom_of_its_element": {"Sc 3d": 0.38, "Al 3p": 0.042, "B 2p": 0.082}}, "structure": {"cell": {"a": 7.198, "b": 9.147, "c": 3.405}, "sites": [["Sc", "4i", 0, 0.2003, 0], ["Al", "4g", 0.3187, 0, 0], ["B", "4h", 0.1195, 0, 0.5], ["B", "4j", 0, 0.4053, 0.5], ["B", "8q", 0.224, 0.3395, 0.5]], "relaxed_in": "r²SCAN", "starting_structure": "a calculated one, made by putting other elements into a structure from the Materials Project or the Crystallography Open Database and relaxing it with the learned potential PET-OMat"}, "ground_state": {"method": "r²SCAN", "program": "our DFT code", "energy_above_hull_meV_per_atom": 5, "magnetic_order": "none"}, "notes_on_the_results": {"notes": ["Within 1.5 eV of the Fermi level the density of states, per eV and atom and averaged over about 0.1 eV, is highest (0.32) at +1.45 eV. Within 1.5 eV of the Fermi level it is lowest (0.11) at +0.20 eV."]}, "run_times": {"this_property": ["Our DFT code, r²SCAN single point with density of states (12 atoms, 490 k-points, 2,736-point k-mesh for the density of states): 17 s on 16 vCPUs (AMD EPYC)."]}}